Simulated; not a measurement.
{"material": "amorphous Ge₃₀Te₇₀", "family": "selector and phase-change alloys", "design": {"base": "Te", "second": "Ge", "second_percent": 30, "third": null, "third_percent": 0, "fourth": null, "fourth_percent": 0}, "nominal_atomic_percent": {"Ge": 30.0, "Te": 70.0}, "method": "One cell of this glass, which learned potentials quenched from the melt and DFT then relaxed. One cell's values scatter about the glass's. The melts were cooled under a load, which was chosen to bring six trial glasses near their measured densities. So fast a quench leaves more disorder than a real glass has, and the composition may really crystallise or unmix. VASP then calculated the cells in r²SCAN+rVV10 at one k-point, without spin. A cell counts as relaxed if no force is over 0.15 eV/Å. A learned potential proposes how the ions follow a strain or a field, and directions in which it slides are pinned. That can leave one cell's modulus a fifth too high. The moduli are Voigt's averages, an upper bound. Neighbours are counted within 0.4 Å of the sum of their covalent radii but not across four-membered rings, and their means are over the atoms. The mean bond length averages each kind of bond's median. The formation energy is from the elements' crystals and molecules, whose runs had their own cutoff and k-meshes, with no correction. The electrons' responses are plain r²SCAN's. The spectrum is of independent electrons on a finer mesh, with the empty bands raised by HSE06's shift. Tauc's line is fitted where α is 100,000 to 400,000 per cm. The index is at 1550 nm, from that spectrum alone. The index leaves out the defects' absorption, below the Tauc gap or under 0.25 eV in r²SCAN. A nearly gapless cell's index can be a fifth from the others'.", "check_against_measurements": {"summary": "Against measurements on chalcogenide films and glasses, this method's mean error, and its root-mean-square error in a change, were: density 3% low and 4% (32 cases, and 1 with no value); Young's modulus 14% low and 20% (32 cases); index 7% high and 11% (18 cases); dielectric constant κ 4% high and 24% (8 cases, and 2 with no value); Tauc gap 22% low and 29% (27 cases). Over amorphous materials of all sorts, they were 1% high and 2% for 50 bond lengths, and 1% high and 13% for 53 coordination numbers. Between like materials the Tauc gap did no better than predicting no change. There were too few cases to judge dielectric constant κ. No formation energy or thermal conductivity was compared.", "properties": {"density": {"bar": "met", "least_change_taken_as_resolved": "10%"}, "Young's modulus": {"bar": "missed, with an error in a change of 20%, against a bar of 13% and 44% for predicting no change", "least_change_taken_as_resolved": "22%"}, "refractive index": {"bar": "missed, with an error in a change of 11%, against a bar of 3.5% and 22% for predicting no change", "least_change_taken_as_resolved": "13%"}, "mean bond length": {"bar": "missed, with an error in a change of 2.7% among films, against a bar of 2% and 22% for predicting no change", "least_change_taken_as_resolved": "4%"}, "mean coordination number": {"bar": "missed, with an error in a change of 13% (15% among films), against a bar of 10% and 69% for predicting no change", "least_change_taken_as_resolved": "17%"}}, "failed": {"Tauc gap, between like materials": "an error in a change of 29%, against a bar of 9% and 24% for predicting no change"}}, "atoms_in_the_cell": {"Ge": 30, "Te": 70}, "density_g_per_cm3": 5.483, "youngs_modulus_gpa": 23.471, "mean_coordination": 2.72, "mean_bond_length_angstrom": 2.703, "formation_energy_ev_per_atom": 0.06, "refractive_index": 4.603, "tauc_gap_ev": 0.512, "bulk_modulus_gpa": 18.405, "shear_modulus_gpa": 9.115, "hse06_gap_between_levels_at_gamma_ev": 0.368, "failures": ["It gave no response to a field. Its gap in r²SCAN is under 0.25 eV, which is too narrow for a finite field."], "structure_from_the_learned_potential": {"cubic_cell_side_angstrom": 14.815, "positions_angstrom": {"Ge": [[8.796, 7.194, 7.108], [5.6, 10.461, 4.819], [5.783, 2.648, 11.355], [11.091, 4.846, 4.485], [4.173, 9.368, 11.995], [8.374, 3.569, 9.245], [13.097, 7.622, 12.976], [12.744, 13.58, 8.489], [12.17, 0.737, 11.465], [10.252, 8.272, 0.277], [6.392, 9.875, 9.131], [4.177, 1.387, 1.089], [14.777, 2.073, 13.14], [2.311, 0.884, 12.539], [7.852, 11.642, 1.56], [4.426, 12.731, 10.731], [7.815, 2.815, 2.461], [7.196, 10.764, 12.83], [2.63, 5.766, 11.688], [0.581, 4.446, 12.356], [9.352, 10.864, 6.022], [2.405, 0.257, 9.019], [6.873, 13.876, 4.54], [14.665, 5.95, 6.312], [8.744, 2.159, 4.796], [0.965, 0.672, 2.021], [11.879, 3.48, 1.223], [1.226, 14.72, 6.831], [8.893, 14.767, 8.325], [5.702, 6.026, 9.459]], "Te": [[9.035, 6.035, 9.563], [3.303, 4.795, 5.681], [9.851, 10.05, 12.976], [13.092, 9.923, 14.264], [6.064, 7.483, 7.124], [2.88, 13.807, 4.925], [6.506, 8.292, 11.409], [5.225, 12.524, 3.012], [3.583, 10.245, 9.613], [13.574, 12.179, 1.838], [0.384, 8.298, 7.411], [9.272, 3.914, 0.56], [7.184, 12.193, 10.521], [0.622, 10.971, 13.205], [11.954, 12.175, 10.564], [4.082, 8.631, 2.796], [2.382, 8.746, 5.144], [14.562, 1.931, 6.016], [8.561, 4.893, 5.04], [2.508, 2.535, 10.265], [9.945, 14.254, 10.906], [1.201, 5.834, 4.061], [11.987, 3.174, 12.524], [8.377, 2.695, 11.714], [12.442, 9.241, 7.739], [11.79, 2.489, 3.732], [10.068, 2.306, 7.811], [6.173, 1.39, 5.41], [5.618, 4.172, 1.909], [12.032, 10.049, 5.082], [13.706, 14.515, 3.277], [10.958, 1.189, 14.734], [5.469, 5.821, 4.185], [7.182, 0.475, 1.271], [5.068, 0.462, 12.591], [13.451, 8.189, 3.393], [12.106, 5.712, 6.681], [9.048, 14.132, 3.043], [2.498, 10.64, 1.508], [6.379, 9.437, 0.44], [14.698, 12.506, 7.178], [13.086, 14.363, 13.648], [5.766, 3.171, 8.735], [2.573, 7.812, 13.302], [14.672, 10.566, 10.541], [11.514, 6.433, 2.447], [2.835, 1.663, 3.525], [7.063, 12.233, 6.607], [13.52, 1.131, 9.306], [3.306, 11.167, 6.353], [9.052, 12.568, 14.131], [9.416, 9.631, 8.405], [4.752, 14.193, 8.467], [7.865, 7.114, 0.602], [4.946, 4.8, 12.639], [2.343, 14.114, 0.328], [10.69, 6.793, 12.771], [0.516, 10.751, 3.531], [2.958, 6.358, 9.205], [0.995, 3.967, 7.667], [10.806, 13.649, 6.762], [14.598, 6.034, 14.369], [13.512, 4.625, 10.494], [4.314, 11.547, 13.472], [9.912, 10.236, 2.513], [0.109, 2.892, 0.902], [2.741, 3.441, 14.639], [1.509, 13.588, 10.97], [8.168, 8.988, 4.265], [14.063, 7.794, 10.571]]}}, "structure_relaxed_by_dft": {"cubic_cell_side_angstrom": 14.985, "positions_angstrom": {"Ge": [[8.868, 7.36, 7.216], [5.928, 10.525, 4.832], [5.289, 1.926, 10.728], [11.175, 4.813, 4.76], [4.212, 9.364, 12.042], [8.313, 3.563, 9.271], [13.303, 7.657, 13.058], [12.913, 13.677, 8.615], [12.239, 0.884, 11.487], [10.485, 8.349, 0.292], [6.498, 10.097, 9.3], [3.903, 1.621, 1.49], [14.775, 2.019, 13.453], [2.183, 0.922, 12.741], [8.604, 12.465, 1.998], [4.304, 12.963, 11.209], [7.572, 2.872, 2.231], [7.524, 10.362, 12.875], [2.749, 5.607, 11.728], [0.642, 4.408, 12.477], [9.54, 11.057, 6.112], [2.424, 0.055, 9.13], [7.133, 14.055, 4.634], [0.016, 6.177, 6.393], [8.613, 2.253, 4.454], [0.802, 0.65, 2.252], [11.912, 3.756, 1.295], [1.289, 14.646, 6.929], [9.12, 0.131, 8.362], [5.848, 6.157, 9.228]], "Te": [[8.905, 6.077, 9.692], [3.537, 5.12, 5.574], [10.114, 10.427, 13.431], [13.414, 9.703, 14.698], [6.151, 7.91, 7.158], [3.006, 13.823, 5.07], [6.623, 8.257, 11.516], [5.989, 12.444, 2.773], [3.724, 10.345, 9.684], [13.643, 12.322, 1.816], [0.457, 8.602, 7.392], [9.251, 3.779, 0.371], [7.151, 12.303, 11.178], [0.859, 10.758, 13.618], [12.053, 12.38, 10.714], [4.045, 8.752, 2.686], [2.448, 9.008, 5.107], [0.155, 1.836, 5.996], [8.664, 4.738, 5.492], [2.374, 2.387, 10.369], [10.048, 14.449, 10.994], [1.241, 5.944, 4.078], [12.132, 3.302, 12.611], [8.029, 2.251, 11.492], [12.611, 9.243, 7.819], [11.761, 2.515, 3.711], [10.365, 2.482, 8.131], [6.284, 1.363, 5.495], [5.561, 4.536, 1.889], [12.208, 10.004, 5.154], [13.77, 14.523, 3.451], [11.004, 1.459, 14.863], [5.641, 6.252, 4.079], [6.404, 0.893, 0.953], [4.773, 0.177, 12.891], [13.52, 8.174, 3.434], [12.616, 5.253, 6.903], [9.451, 14.535, 3.429], [2.388, 10.832, 1.563], [6.478, 9.814, 0.268], [14.858, 12.496, 7.36], [13.333, 14.642, 13.567], [5.855, 3.633, 8.171], [2.592, 7.725, 13.242], [0.028, 10.673, 10.907], [11.341, 6.524, 2.789], [2.394, 1.889, 3.94], [7.168, 12.339, 6.687], [13.748, 1.062, 9.35], [3.412, 11.365, 6.415], [9.43, 12.979, 14.549], [9.621, 9.721, 8.472], [4.897, 14.425, 8.806], [7.922, 7.481, 0.353], [4.88, 4.227, 12.546], [2.433, 14.456, 0.59], [10.8, 7.133, 12.791], [0.377, 10.819, 3.53], [2.94, 6.462, 9.241], [1.412, 4.413, 7.866], [11.01, 13.862, 6.871], [14.688, 5.938, 14.459], [13.757, 4.668, 10.647], [4.103, 11.479, 13.609], [10.02, 10.342, 2.554], [0.046, 2.849, 0.983], [2.868, 3.429, 14.542], [1.448, 13.668, 11.173], [8.344, 9.09, 4.364], [14.365, 7.951, 10.695]]}}, "run_times": ["melt and quench on a learned NEP in LAMMPS, and an anneal on PET-MAD-S 1.6, 6 runs (100 atoms): 1,001 to 1,338 s each on 4 vCPUs (AMD EPYC).", "r²SCAN+rVV10 relaxation in VASP, 6 runs (100 atoms): 772 to 3,093 s each on 16 vCPUs (AMD EPYC, Intel Xeon).", "r²SCAN response to a field in VASP, with no result, 3 runs: 117 to 7,318 s each on 16 vCPUs (AMD EPYC, Intel Xeon).", "r²SCAN+rVV10 elastic constants in VASP, 6 runs (100 atoms): 783 to 1,484 s each on 16 vCPUs (AMD EPYC, Intel Xeon).", "HSE06 levels in VASP, 4 runs (100 atoms): 168 to 351 s each on 16 vCPUs (AMD EPYC, Intel Xeon).", "r²SCAN optical spectrum in VASP, 4 runs (100 atoms): 658 to 923 s each on 16 vCPUs (AMD EPYC).", "r²SCAN response to a field in VASP (100 atoms): 2,633 s on 16 vCPUs (AMD EPYC).", "r²SCAN+rVV10 force constants in VASP (100 atoms): 912 s on 16 vCPUs (AMD EPYC)."]}